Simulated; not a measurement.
{"formula": "CaPd2Zn", "space_group": "R-3m", "property": "Bader charges", "method": {"name": "r²SCAN, with Bader's analysis of the density", "program": "our DFT code", "known_error": "In our tests on over 100 crystals, our DFT code's and VASP's mean charges of an element differed by 0.01 e in the median, and by about 0.3 e at most, in perchlorates, where our DFT code's match a calculation with all the electrons."}, "notes": ["A Bader charge is not an oxidation state: in a salt it's usually smaller, and in an alloy it also counts how the atoms share the space.", "Our own script averages the atoms' charges, and gives any maximum of the density on a bond between two like atoms of a non-metal or metalloid to those atoms.", "Electrons between the atoms, as in an electride, count as an atom's unless the density has a maximum there."], "values": {"mean_charges_e": {"Ca": 1.41, "Pd": -0.8, "Zn": 0.19}, "mean_basin_volumes_Å3": {"Ca": 14.1, "Pd": 23.8, "Zn": 16.5}}, "structure": {"cell": {"a": 4.372, "c": 14.18}, "sites": [["Ca", "3a", 0, 0, 0], ["Pd", "6c", 0, 0, 0.2052], ["Zn", "3b", 0, 0, 0.5]], "relaxed_in": "r²SCAN", "starting_structure": "a calculated one from the Alexandria database"}, "ground_state": {"method": "r²SCAN", "program": "our DFT code", "energy_above_hull_meV_per_atom": 80, "magnetic_order": "none"}, "run_times": {"this_property": ["Our DFT code, r²SCAN single point with Bader charges (4 atoms, 2,700 k-points): 20 s on 4 vCPUs (AMD EPYC)."]}}